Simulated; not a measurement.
{"formula": "B3S3Br3", "space_group": "P2_1/c", "property": "spin–orbit splittings at the band edges", "method": {"name": "r²SCAN with spin–orbit coupling", "program": "dft", "known_error": "In our tests on 11 semiconductors with no atom heavier than tellurium, r²SCAN's split-off energies were typically 5% under the measured ones (in Carrier and Wei, arXiv:cond-mat/0403409), while its gaps are usually too narrow, and its spin splittings have had only one test against measurement (Sakano et al., arXiv:1205.3005)."}, "notes": ["The bands, and so the gap, were made self-consistent with spin–orbit coupling, with no atom moved.", "The crystal has an inversion, which with time reversal keeps every level twofold, so no band's spins are split.", "Coordinates of k are in the reciprocal axes of the conventional cell.", "The remaining notes are on the crystal's structure and ground state.", "In a crystal of molecules, the gap in r²SCAN+rVV10 was typically 35 to 45% narrower than by G₀W₀ in our tests."], "caution": "The crystal's structure or ground state is in some doubt; see the notes after the results.", "structure": {"cell": {"a": 13.722, "b": 4.012, "c": 17.822, "beta": 115.57}, "sites": [["B", "4e", 0.1214, 0.2096, 0.1664], ["B", "4e", 0.2612, 0.0296, 0.5941], ["B", "4e", 0.3345, 0.0221, 0.7746], ["S", "4e", 0.132, 0.2159, 0.5707], ["S", "4e", 0.2155, 0.2825, 0.273], ["S", "4e", 0.3704, -0.0879, 0.6919], ["Br", "4e", 0.0121, 0.5079, 0.3477], ["Br", "4e", 0.2869, -0.0594, 0.4983], ["Br", "4e", 0.4429, -0.083, 0.8841]], "relaxed_in": "r²SCAN+rVV10", "starting_structure": "a calculated one from the Materials Project"}, "values": {"r²SCAN_gap_without_the_coupling_eV": 3.66, "r²SCAN_gap_with_the_coupling_eV": 3.61, "valence_top_at": "zone-boundary point k = (0.5, 0, 0)", "conduction_bottom_at": "zone-boundary point k = (0, 0.5, 0.5)", "valence_spin_splitting_meV": 0, "valence_spin_splitting_coefficient_α_eV_Å": 0, "conduction_spin_splitting_meV": 0, "conduction_spin_splitting_coefficient_α_eV_Å": 0}, "ground_state": {"method": "r²SCAN+rVV10", "program": "dft", "energy_above_hull_meV_per_atom": 0, "magnetic_order": "none"}, "notes_on_the_results": {"notes": ["Without the coupling, neither edge is a threefold level that lies clear of the other bands, so no split-off energy is given.", "The remaining notes are on the crystal's structure and ground state.", "The crystal's relaxation moved far from the starting structure."]}, "run_times": {"this_property": ["r²SCAN single point, 2 runs (36 atoms): 6 s (18 k-points) and 8 s (56 k-points) on 16 vCPUs (AMD EPYC).", "r²SCAN single point with band energies, 3 runs (36 atoms, 18 k-points): from 12 s (bands at 11 k-points) to 27 s (bands at 33 k-points) on 16 vCPUs (Intel Xeon), summing to 61 s.", "r²SCAN+SOC single point with band energies (36 atoms, 18 k-points, with a search for the band edges over many further k-points): 80 s on 16 vCPUs (Intel Xeon).", "Together these used 41 vCPU-minutes."]}}